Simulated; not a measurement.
{"formula": "C9H15NO", "space_group": "P2_1", "property": "Bader charges", "method": {"name": "r²SCAN+rVV10, with Bader's analysis of the density", "program": "our DFT code", "known_error": "In our tests on over 100 crystals, our DFT code's and VASP's mean charges of an element differed by 0.01 e in the median, and by about 0.3 e at most, in perchlorates, where our DFT code's match a calculation with all the electrons."}, "notes": ["Sites are numbered by element in the order of the structure's list, and are given only where an element's atoms differ by 0.05 e or more.", "A Bader charge is not an oxidation state: in a salt it's usually smaller, and in an alloy it also counts how the atoms share the space.", "Our own script averages the atoms' charges, and gives any maximum of the density on a bond between two like atoms of a non-metal or metalloid to those atoms.", "The remaining notes are on the crystal's structure and ground state.", "In a crystal of molecules, the gap in r²SCAN+rVV10 was typically 35 to 45% narrower than by G₀W₀ in our tests."], "structure": {"cell": {"a": 5.12, "b": 8.321, "c": 9.706, "beta": 97.14}, "sites": [["C", "2a", 0.0236, -0.0011, 0.258], ["C", "2a", 0.0396, 0.6634, 0.807], ["C", "2a", 0.0408, 0.3852, 0.8651], ["C", "2a", 0.0659, 0.7882, 0.6961], ["C", "2a", 0.0977, 0.2129, 0.8281], ["C", "2a", 0.2013, 0.2957, 0.3947], ["C", "2a", 0.2899, 0, 0.3451], ["C", "2a", 0.2763, 0.4719, 0.9455], ["C", "2a", 0.2879, 0.1313, 0.4561], ["H", "2a", 0.0789, 0.6561, 0.2256], ["H", "2a", 0.1193, 0.8894, 0.0689], ["H", "2a", 0.1235, 0.2012, 0.1362], ["H", "2a", 0.1207, 0.9052, 0.7419], ["H", "2a", 0.1265, 0.4769, 0.6722], ["H", "2a", 0.1646, 0.1407, 0.9195], ["H", "2a", 0.1519, 0.0948, 0.5293], ["H", "2a", 0.2207, 0.752, 0.6339], ["H", "2a", 0.1937, 0.3826, 0.4787], ["H", "2a", 0.2525, 0.2083, 0.7599], ["H", "2a", 0.3345, 0.8832, 0.3945], ["H", "2a", 0.3481, 0.3406, 0.331], ["H", "2a", 0.399, 0.7129, 0.9471], ["H", "2a", 0.4429, 0.0251, 0.2787], ["H", "2a", 0.4823, 0.1407, 0.5171], ["O", "2a", 0.4446, 0.4106, 0.0319], ["N", "2a", 0.2702, 0.6266, 0.9054]], "relaxed_in": "r²SCAN+rVV10", "starting_structure": "a measured one from the Crystallography Open Database"}, "values": {"mean_charges_e": {"C": 0.22, "H": 0.04, "O": -1.28, "N": -1.32}, "charges_of_unlike_sites_e": {"C1": 0.04, "C2": 0.37, "C3": 0.01, "C4": 0.02, "C5": -0.01, "C6": 0.01, "C7": 0.01, "C8": 1.52, "C9": 0.02, "H1": 0.01, "H2": 0.05, "H3": 0.02, "H4": 0.02, "H5": -0.02, "H6": 0.03, "H7": -0.01, "H8": -0.01, "H9": -0.01, "H10": 0.01, "H11": -0.01, "H12": 0.01, "H13": 0.51, "H14": 0.01, "H15": -0.01}, "mean_basin_volumes_Å3": {"C": 7.7, "H": 6.6, "O": 18.9, "N": 13.4}}, "ground_state": {"method": "r²SCAN+rVV10", "program": "our DFT code", "energy_above_hull_meV_per_atom": 75, "magnetic_order": "none"}, "notes_on_the_results": {"notes": ["The basins leave out 2% of the cell, where the density is under 0.001 electrons per bohr³.", "The remaining notes are on the crystal's structure and ground state.", "Its volume ends 8% smaller than in the measured structure from which it began. The calculation leaves out thermal and zero-point expansion."]}, "run_times": {"this_property": ["Our DFT code, r²SCAN+rVV10 single point with Bader charges (52 atoms, 96 k-points): 34 s on 16 vCPUs (AMD EPYC)."]}}